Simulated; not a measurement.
{"formula": "KIn2TiBr6", "space_group": "P-1", "property": "effective masses", "method": {"name": "r²SCAN+U+rVV10 without spin–orbit coupling or phonons, as the bare bands' conductivity masses, averaged over each edge's carriers at 300 K", "program": "The DFT code and BoltzTraP2 26.3.1"}, "notes": ["A carrier's mass is the harmonic mean over directions.", "The distance to the next band is the least at one k-point, among the states within 0.1 eV of the edge.", "A density-of-states mass is that of one band with both spins which would hold as many carriers.", "Spin–orbit coupling on its heavy atoms can change the masses markedly.", "The moments are held in their order, which a real crystal may have lost at 300 K. Another order, even of nearly the same energy, can halve or double a heavy mass.", "These masses can depend strongly on the U, and with the same U two codes differed by a quarter in one of our tests. Real carriers in such a crystal may hop as small polarons, which are left out.", "Coordinates of k are in the reciprocal axes of the conventional cell.", "The remaining notes are on the crystal's structure and ground state.", "In our tests on five chlorides and bromides, the gap in r²SCAN with a U was up to 1.5 eV too narrow.", "r²SCAN+U+rVV10 can choose the wrong magnetic order, or give one to a crystal that really has none.", "A U can give moments to a compound with one d electron that really has none, as it does the metal SrVO₃, and VO₂, whose ions really pair.", "With a U, an order of the d orbitals can distort a crystal far more than it really does."], "caution": "Some of these results are doubtful; see the notes after them.", "structure": {"cell": {"a": 7.326, "b": 7.343, "c": 7.392, "alpha": 68.54, "beta": 68.27, "gamma": 68.97}, "sites": [["K", "1a", 0, 0, 0], ["In", "2i", 0.2616, 0.2809, 0.2569], ["Ti", "1h", 0.5, 0.5, 0.5], ["Br", "2i", 0.1774, 0.6807, 0.3668], ["Br", "2i", 0.3122, 0.6323, 0.8224], ["Br", "2i", 0.3714, 0.181, 0.6804]], "relaxed_in": "r²SCAN+U+rVV10 (U = 1.4 eV on Ti)", "starting_structure": "a calculated one from the Alexandria database"}, "values": {"electron_mass_mₑ": 3.6, "electron_masses_by_direction_mₑ": {"at 5° from b": 2.0, "at 25° from c": 4.8, "at 15° from the normal to the bc plane": 8.5}, "electron_density_of_states_mass_mₑ": 2.6, "effective_density_of_conduction_states_at_300_K_per_cm3": 1.1e+20, "conduction_bottom_at": "Γ", "distance_to_the_next_conduction_band_of_its_spin_eV": 0.0, "distance_to_the_conduction_bottom_of_the_other_spin_eV": 0.64, "hole_mass_mₑ": 1.8, "hole_masses_by_direction_mₑ": {"at 7° from a": 0.95, "at 20° from [1−1−1]": 2.3, "at 19° from the normal to the ab plane": 5.5}, "hole_density_of_states_mass_mₑ": 1.5, "effective_density_of_valence_states_at_300_K_per_cm3": 4.7e+19, "valence_top_at": "zone-boundary point k = (0.5, 0.5, 0.5)", "distance_to_the_next_valence_band_of_its_spin_eV": 0.6, "distance_to_the_valence_top_of_the_other_spin_eV": 0.57}, "ground_state": {"method": "r²SCAN+U+rVV10", "program": "dft", "energy_above_hull_meV_per_atom": 38, "magnetic_order": "ferromagnetic", "kind_of_order_is_decided_in_this_method": false}, "notes_on_the_results": {"notes": ["The remaining notes are on the crystal's structure and ground state.", "The crystal's relaxation moved far from the starting structure.", "The crystal's relaxation began in space group R3 with 10 atoms in the primitive cell, and didn't keep that symmetry.", "The magnetic order is undecided, since the lowest states are too close to rank with confidence. The spins lie 7.3 Å or more apart and hardly couple, so they would be paramagnetic at all but the lowest temperatures.", "The gap depends on the order: in r²SCAN+U+rVV10 and on the same k-points, another state, with opposed spins and no net moment, has a gap that is 0.30 eV wider."], "on_the_method": {"known_error": "We have no test on magnets or on bands as narrow as its electrons', whose masses depend strongly on the functional and the U, and whose real carriers often hop as small polarons."}}, "run_times": {"this_property": ["r²SCAN+U+rVV10 single point with band energies, 5 runs (10 atoms, 144 k-points, spin-polarised): from 46 s (bands at 88 k-points) to 99 s (bands at 295 k-points) on 16 vCPUs (Intel Xeon), summing to 6.2 min.", "BoltzTraP2, band interpolation and Boltzmann transport (10 atoms, 3 bands, 548 irreducible k-points): 7 s on 4 vCPUs (Intel Xeon).", "Together these used 1.7 vCPU-hours."]}}